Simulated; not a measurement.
{"formula": "PtP2", "space_group": "Pa-3", "property": "refractive index and optical absorption", "method": {"name": "r²SCAN by independent particles, moved to HSE06's gap, without excitons, local fields, phonons or spin–orbit coupling", "program": "dft", "known_error": "In our tests on 54 crystals with direct gaps over 1.2 eV, it missed the refractive index measured below the gap by 3% on average, while Abbe numbers were about a quarter too high, and absorption near the edge was often only half the measured."}, "notes": ["The onsets share the error of HSE06's gap. In our tests on nine compounds of Pd, Pt or Ir without moments, none an oxide, fluoride or chloride, HSE06 missed the measured gap by 0.3 eV on average, either way.", "Coordinates of k are in the reciprocal axes of the conventional cell.", "The remaining notes are on the crystal's structure and ground state.", "The gap in r²SCAN is typically 20 to 30% too narrow, by our tests."], "caution": "Some of these results are doubtful; see the notes after them.", "values": {"refractive_index_at_long_wavelengths": 3.98, "electronic_permittivity": 15.8, "refractive_index_at_589_nm": 5.05, "abbe_number": null, "onset_of_direct_absorption_at_1_per_μm_eV": 2.12, "onset_above_band_gap_eV": 0.43, "onset_of_direct_absorption_at_10_per_μm_eV": 2.38, "direct_absorption_at_589_nm_per_μm": 0, "efficiency_of_an_ideal_solar_cell_0.5_μm_thick_by_direct_absorption_percent": 15.3}, "structure": {"cell": {"a": 5.725}, "sites": [["Pt", "4a", 0, 0, 0], ["P", "8c", 0.3901, 0.3901, 0.3901]], "relaxed_in": "r²SCAN", "starting_structure": "a measured one from the Crystallography Open Database"}, "ground_state": {"method": "r²SCAN", "program": "dft", "energy_above_hull_meV_per_atom": 0, "magnetic_order": "none"}, "notes_on_the_results": {"notes": ["Every transition is moved up by 0.38 eV, which makes the least direct gap 2.12 eV, as in HSE06. The band gap in HSE06 is 1.69 eV, and without phonons nothing is absorbed between the two.", "The transition across r²SCAN's least direct gap, at a point near k = (0.4, 0, 0.36), is allowed: its Kane energy 2|p|²/m is 1.9 eV, as a mean over polarisations.", "Up to 9 eV, the mean ε₂, smoothed, has peaks of 27 at 3.5 eV, 27 at 4.4 eV and 8.8 at 8.2 eV.", "The index rises by 1.0712 from 656 to 486 nm, for an Abbe number of 3.8, which doesn't count, since the crystal absorbs at or near those wavelengths.", "Sunlight (AM1.5G) offers 22.7 mA/cm² above the band gap of 1.69 eV, of which a film 500 nm thick on a mirror, with no reflection at its front, absorbs 12.1. With only the radiative loss of a perfect absorber with that gap, a film's efficiency would be 15.3%. That counts only direct absorption. With so indirect a gap a real film also absorbs with a phonon's help, as silicon does, and could be far more efficient.", "The remaining notes are on the crystal's structure and ground state.", "Learned potentials relaxed some other structures of this formula and put them higher, and DFT didn't calculate them, so one may still be lower."]}, "run_times": {"this_property": ["HSE06 single point with band energies (12 atoms, 5×5×5 k-mesh, bands at 4 k-points): 54 s on 16 vCPUs (AMD EPYC).", "r²SCAN single point with independent-particle optics, 2 runs (12 atoms, 5×5×5 k-mesh): 6 s (1 k-point for the optics, 39 empty bands) and 65 s (60 empty bands) on 4 vCPUs (AMD EPYC).", "Together these used 19 vCPU-minutes."]}}